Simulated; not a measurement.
{"formula": "Sb2O3", "space_group": "P2_12_12_1", "property": "refractive index and optical absorption", "method": {"name": "r²SCAN by independent particles, moved to HSE06's gap, without excitons, local fields, phonons or spin–orbit coupling", "program": "dft", "known_error": "In our tests on 54 crystals with direct gaps over 1.2 eV, it missed the refractive index measured below the gap by 3% on average, while Abbe numbers were about a quarter too high, and absorption near the edge was often only half the measured."}, "notes": ["If p, d or f levels of Sb form a band edge, spin–orbit coupling mixes them, which can brighten a weak or forbidden transition, though not one that parity forbids, and can shrink the spread between polarisations.", "The onsets share the error of HSE06's gap. In our tests on 31 oxides and halides of Zn, Cd, Ga, In, Ge, Sn or Sb, HSE06's gap was nearly always narrower than the measured one, by 0.55 eV on average.", "The remaining notes are on the crystal's structure and ground state.", "The measured crystal that matches it was made under high pressure, and may be only metastable at normal pressure.", "A real form can lie above another if it is made at high pressure or temperature. DFT can also misrank two forms, as r²SCAN puts rutile above anatase, and hcp Co above bcc.", "The gap in r²SCAN is typically 20 to 30% too narrow, by our tests."], "caution": "The crystal's structure or ground state is in some doubt; see the notes after the results.", "structure": {"cell": {"a": 7.611, "b": 7.719, "c": 11.809}, "sites": [["Sb", "4a", 0.0078, 0.012, 0.243], ["Sb", "4a", 0.0377, 0.566, 0.7617], ["Sb", "4a", 0.222, 0.2905, 0.485], ["Sb", "4a", 0.2312, 0.2421, 0.0168], ["O", "4a", 0.0146, 0.3598, 0.3922], ["O", "4a", 0.0654, 0.6848, 0.614], ["O", "4a", 0.0612, 0.2188, 0.1432], ["O", "4a", 0.1358, 0.7649, 0.8504], ["O", "4a", 0.1556, 0.4831, 0.9905], ["O", "4a", 0.2555, 0.4275, 0.7474]], "relaxed_in": "r²SCAN", "starting_structure": "a measured one from the Crystallography Open Database"}, "values": {"refractive_index_at_long_wavelengths": 2.14, "electronic_permittivity": 4.58, "refractive_index_at_589_nm": 2.23, "refractive_index_at_589_nm_by_polarisation": {"along a": 2.24, "along b": 2.23, "along c": 2.21}, "birefringence_at_long_wavelengths": 0.029, "birefringence_at_589_nm": 0.038, "abbe_number": 18, "onset_of_direct_absorption_at_1_per_μm_eV": 3.89, "onset_above_band_gap_eV": 0.34, "onset_of_direct_absorption_at_10_per_μm_eV": 4.16, "direct_absorption_at_589_nm_per_μm": 0, "efficiency_of_an_ideal_solar_cell_0.5_μm_thick_by_direct_absorption_percent": 0.2}, "measured": ["Measured on Sb2O3 (valentinite): refractive index 2.35 (at 589 nm, orthorhombic).", "Measured on Sb2O3 (phase not stated): refractive index 2.087 (at 589 nm, 3-coordinate polymorph).", "Measured on Sb2O3 (phase not stated): refractive index 2.09 (powder, pigment, mean index).", "Measured on Sb2O3 (cubic, Fd-3m): refractive index 2.087 (at 589 nm, 298 K).", "Measured on Sb2O3 (phase not stated): refractive index 2.087.", "Measured on Sb2O3 (senarmontite): refractive index 2.087 (at 589 nm, natural mineral).", "Measured on Sb2O3 (valentinite): refractive index 2.35 (biaxial crystal).", "Measured on Sb2O3 (valentinite, Pccn): size of the birefringence 0.17 (single crystal)."], "ground_state": {"method": "r²SCAN", "program": "dft", "energy_above_hull_meV_per_atom": 33, "magnetic_order": "none"}, "notes_on_the_results": {"notes": ["Every transition is moved up by 0.61 eV, which makes the least direct gap 3.73 eV, as in HSE06. The band gap in HSE06 is 3.55 eV, and without phonons nothing is absorbed between the two.", "The transition across r²SCAN's least direct gap, at Γ, is weak: its Kane energy 2|p|²/m is 0.17 eV, as a mean over polarisations (0.00 along a, 0.50 along b and 0.00 along c). The first transition at that point whose mean Kane energy is 1 eV or more lies 0.74 eV higher.", "Some polarisation reaches 1 per μm at 3.84 eV, and at 4.01 eV all of them do, a spread of 0.17 eV. By axis, it is first reached at 3.88 eV along a, 3.84 eV along b and 4.01 eV along c.", "Up to 11 eV, the mean ε₂, smoothed by 0.1 eV, has a peak of 5.9 at 6.3 eV.", "The remaining notes are on the crystal's structure and ground state.", "Its volume ends 5% larger than in the measured structure from which it began, which is beyond the usual error.", "The crystal lies 33 meV per atom above another structure of this formula, a measured one (COD 9007609) in space group Fd-3m, made of separate Sb₄O₆ molecules."]}, "run_times": {"this_property": ["HSE06 single point with band energies (40 atoms, 18 k-points, bands at 7 k-points): 73 s on 32 vCPUs (AMD EPYC).", "r²SCAN single point with independent-particle optics (40 atoms, 24 k-points, 12-point k-mesh for the optics, 330 bands, k·p interpolation between the k-points): 3.7 min on 4 vCPUs (AMD EPYC).", "r²SCAN single point with independent-particle optics (40 atoms, 24 k-points, 1 k-point for the optics, 68 empty bands): 40 s on 16 vCPUs (AMD EPYC).", "Together these used 65 vCPU-minutes."]}}